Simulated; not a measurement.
{"formula": "Y4Pd3Ag", "space_group": "Pmm2", "property": "Bader charges", "method": {"name": "r²SCAN, with Bader's analysis of the density", "program": "our DFT code", "known_error": "In our tests on over 100 crystals, our DFT code's and VASP's mean charges of an element differed by 0.01 e in the median, and by about 0.3 e at most, in perchlorates, where our DFT code's match a calculation with all the electrons."}, "notes": ["A Bader charge is not an oxidation state: in a salt it's usually smaller, and in an alloy it also counts how the atoms share the space.", "Our own script averages the atoms' charges, and gives any maximum of the density on a bond between two like atoms of a non-metal or metalloid to those atoms.", "Electrons between the atoms, as in an electride, count as an atom's unless the density has a maximum there."], "structure": {"cell": {"a": 3.736, "b": 4.637, "c": 10.562}, "sites": [["Y", "1a", 0, 0, 0], ["Y", "1b", 0, 0.5, 0.285], ["Y", "1c", 0.5, 0, 0.5035], ["Y", "1d", 0.5, 0.5, 0.7696], ["Pd", "1a", 0, 0, 0.725], ["Pd", "1b", 0, 0.5, 0.5546], ["Pd", "1c", 0.5, 0, 0.2231], ["Ag", "1d", 0.5, 0.5, 0.0584]], "relaxed_in": "r²SCAN", "starting_structure": "a calculated one from the Alexandria database"}, "values": {"mean_charges_e": {"Y": 1.64, "Pd": -1.7, "Ag": -1.44}, "mean_basin_volumes_Å3": {"Y": 16.6, "Pd": 29.2, "Ag": 28.9}}, "ground_state": {"method": "r²SCAN", "program": "our DFT code", "energy_above_hull_meV_per_atom": 6, "magnetic_order": "none"}, "run_times": {"this_property": ["Our DFT code, r²SCAN single point with Bader charges (8 atoms, 480 k-points): 45 s on 4 vCPUs (AMD EPYC)."]}}